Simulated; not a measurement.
{"formula": "Ca3RhC4", "space_group": "C2/m", "property": "relaxed structure and formation energy", "method": {"name": "r²SCAN", "program": "dft", "known_error": "On alloys and other crystals with few anions or none in our tests, it missed measured formation enthalpies by 0.05 eV per atom and volumes by 1.5% on average. Its competing phases and elements may have used any of our builds. Put on one zero, their energies agreed within 0.13 meV per atom in nine of ten, but about one magnetic run in fifty ended in another state."}, "notes": ["DFT took every step of the relaxation. No distortion of lower symmetry was looked for, except any that an order of spins or orbitals brings, so the crystal may be unstable against one.", "The hull is built from a list of measured and predicted phases of these elements, in the same method. Most of those were relaxed by a learned potential and then loosely by DFT, which in a few left the potential's cell as it was.", "In our tests the cohesive energies of 22 transition metals missed by 0.4 eV per atom on average, and a compound carries its elements' errors in proportion.", "The states at the Fermi level are averaged over about 0.1 eV.", "A label such as Ca1 counts that element's sites, in the structure's order.", "The formation energy is relative to fcc Ca, fcc Rh and graphite."], "caution": "Some of these results are doubtful; see the notes after them.", "values": {"formation_energy_eV_per_atom": -0.275, "energy_above_hull_meV_per_atom": 36, "cohesive_energy_eV_per_atom": 5.54, "band_gap_eV": 0.0, "states_at_fermi_level_per_eV_per_atom": 0.27, "unenhanced_sommerfeld_coefficient_mJ_per_K2_per_mol_of_atoms": 0.63, "density_g_per_cm3": 3.51, "volume_Å3_per_atom": 16.05, "magnetic_order": "none", "dimensions_of_bonding": 3, "is_polar": false, "nearest_neighbours_Å": {"C–C": 1.29, "Rh–C": 1.97, "Ca–C": 2.54}, "neighbours": {"Ca1": "8 C (4 at 2.62 and 4 at 3.04 Å) and 4 Rh at 2.97 Å", "Ca2": "5 C (1 at 2.54, 2 at 2.62 and 2 at 2.85 Å) [2 more C at 3.10 Å]", "Rh": "2 C at 1.97 Å (180° apart)", "C1": "1 C at 1.29 Å and 7 Ca at 2.54 to 3.10 Å", "C2": "1 C at 1.29 Å, 1 Rh at 1.97 Å (C–C–Rh 173°) and 4 Ca at 2.62 Å"}, "shortest_distances_of_other_pairs_Å": {"Ca–Ca": 3.25, "Rh–Rh": 3.64}, "lowest_mixture_of_other_formulas": [{"formula": "Ca2RhC2", "space_group": "P-3m1", "share_of_atoms": 0.625, "formation_energy_eV_per_atom": -0.359, "structure_is_by_analogy": true}, {"formula": "Ca2C3", "space_group": "C2/m", "share_of_atoms": 0.312, "formation_energy_eV_per_atom": -0.28, "structure_is_from": "our own calculations"}, {"formula": "C", "share_of_atoms": 0.062}], "energy_above_that_mixture_meV_per_atom": 36, "lower_form_from_a_second_start": {"space_group": "C2/m", "cell": {"a": 17.018, "b": 3.747, "c": 4.047, "beta": 96.2}, "sites": [["Ca", "2a", 0, 0, 0], ["Ca", "4i", 0.176, 0, 0.7249], ["Rh", "2d", 0, 0.5, 0.5], ["C", "4i", 0.324, 0, 0.7595], ["C", "4i", 0.3953, 0, 0.6803]]}}, "structure": {"cell": {"a": 15.53, "b": 3.637, "c": 4.693, "beta": 104.33}, "sites": [["Ca", "2a", 0, 0, 0], ["Ca", "4i", 0.1696, 0, 0.7112], ["Rh", "2d", 0, 0.5, 0.5], ["C", "4i", 0.3386, 0, 0.8289], ["C", "4i", 0.3984, 0, 0.6806]], "relaxed_in": "r²SCAN", "before_relaxation": {"source": "a calculated one from the Alexandria database", "space_group": "C2/m", "cell": {"a": 15.447, "b": 3.667, "c": 4.781, "beta": 105.06}, "sites": [["Ca", "2a", 0, 0, 0], ["Ca", "4i", 0.1691, 0, 0.7115], ["Rh", "2d", 0, 0.5, 0.5], ["C", "4i", 0.3401, 0, 0.8369], ["C", "4i", 0.398, 0, 0.6821]]}}, "notes_on_the_results": {"notes": ["Through its 8 C, Ca1 shares faces with 2 Ca, edges with 4 Ca, and corners with 12 Ca. Through its 5 C, Ca2 shares edges with 6 Ca, and corners with 6 Ca (Ca–C–Ca 112 to 165°). That count leaves out Rh.", "Started from a learned potential's guess instead, DFT relaxes the crystal into another form, with space group C2/m and 16.04 Å³ per atom, which is 13 meV per atom lower.", "Neighbours in that form: Ca1 has 4 Rh at 2.76 Å, 4 C at 2.80 Å and 2 Ca at 3.31 Å. Ca2 has 7 C at 2.51 to 2.80 Å and 1 Ca at 3.31 Å [2 more C at 3.38 Å]. Rh has 2 C at 2.00 Å (180° apart) and 4 Ca at 2.76 Å. C1 has 1 C at 1.29 Å and 5 Ca (1 at 2.51, 2 at 2.71 and 2 at 2.80 Å). C2 has 1 C at 1.29 Å, 1 Rh at 2.00 Å (C–C–Rh 173°) and 4 Ca (2 at 2.69 and 2 at 2.80 Å). The shortest Rh–Rh distance is 3.75 Å.", "The other values and the later notes are of the crystal, and not of that form.", "Another structure of this formula, one from OQMD in space group C2/m too, with much the same sites, lies 13 meV per atom below the crystal. That structure has a formation energy of −0.288 eV per atom and 16.0 Å³ per atom, and is listed with 8 atoms in its primitive cell. On its own mesh of k-points, that structure's gap is zero in r²SCAN.", "No moments survive from a start with parallel spins."]}, "run_times": {"relaxation_and_ground_state": ["The learned potential PET-MAD, first guess at the structure, which DFT may not use (8 atoms): 14 s on 4 vCPUs (AMD EPYC).", "r²SCAN single point, 6 runs (8 atoms): from 10 s (64 k-points, spin-polarised) to 15 s (280 k-points, spin-polarised, light settings) on 4 vCPUs, summing to 71 s.", "r²SCAN single point, 2 runs (8 atoms): 7 s (720 k-points) and 8 s (825 k-points) on 16 vCPUs (AMD EPYC).", "r²SCAN relaxation, 2 runs (8 atoms): 7 s (280 k-points, 6 steps) and 10 s (320 k-points, 7 steps) on 16 vCPUs (AMD EPYC).", "r²SCAN relaxation (8 atoms, 120 k-points, 5 steps): 14 s on 4 vCPUs (AMD EPYC).", "r²SCAN single point with band energies (8 atoms, 405 k-points, bands at 528 k-points): 9 s on 16 vCPUs (AMD EPYC).", "Together these used 18 vCPU-minutes."]}}